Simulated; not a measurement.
{"formula": "Sr6CdHf(BO3)6", "space_group": "R-3", "property": "electronic permittivity and Born charges", "method": {"name": "HSE06 perturbation theory, with the ions held, on the structure from r²SCAN", "program": "dft", "known_error": "In our tests of HSE06 on 19 crystals without moments, the electronic permittivity was typically 2% from the measured one, and at worst 35% too low."}, "notes": ["The indices and the reflectance, at normal incidence, hold well below the gap and above the vibrations, and the polarisability is by Clausius and Mossotti's relation. A single permittivity is a mean over directions, and the single index and the reflectance follow from the mean electronic permittivity. The principal indices are listed lowest first, and the birefringence is their spread.", "Tensors have x along a and y in the plane of a and b, and a Born tensor is that of the atom at its site's listed position, with a row for each direction of the field. An element's sites are numbered in the structure's order.", "The structure's stability wasn't tested in HSE06.", "The values leave out spin–orbit coupling.", "The remaining notes are on the crystal's structure and ground state.", "The gap in r²SCAN is typically 20 to 30% too narrow, by our tests."], "values": {"electronic_permittivity": 3.01, "refractive_index": 1.74, "principal_refractive_indices": [1.724, 1.724, 1.757], "birefringence": 0.033, "reflectance_below_the_gap": 0.072, "electronic_polarisability_Å3_per_formula_unit": 38.6, "electronic_permittivity_tensor": [[2.97, 0, 0], [0, 2.97, 0], [0, 0, 3.09]], "born_charges_e": [{"site": "Sr", "mean": 2.51, "tensor": [[2.59, 0.24, 0.12], [0.19, 2.53, 0.05], [0.15, -0.05, 2.41]]}, {"site": "Cd", "mean": 2.39, "tensor": [[2.21, -0.11, 0], [0.11, 2.21, 0], [0, 0, 2.77]]}, {"site": "Hf", "mean": 4.94, "tensor": [[4.85, -0.01, 0], [0.01, 4.85, 0], [0, 0, 5.14]]}, {"site": "B", "mean": 2.12, "tensor": [[2.22, -0.81, -0.12], [-0.9, 1.43, -0.71], [-0.32, -0.52, 2.71]]}, {"site": "O1", "mean": -1.9, "tensor": [[-2.15, 0.43, -0.24], [0.58, -1.85, 0.32], [-0.24, 0.25, -1.7]]}, {"site": "O2", "mean": -1.87, "tensor": [[-1.9, -0.15, -0.17], [-0.2, -1.73, -0.21], [-0.3, -0.25, -1.98]]}, {"site": "O3", "mean": -2.08, "tensor": [[-1.5, 0.25, -0.18], [0.25, -1.99, 0.83], [-0.19, 0.98, -2.76]]}]}, "structure": {"cell": {"a": 12.229, "c": 9.318}, "sites": [["Sr", "18f", 0.0343, 0.467, 0.3125], ["Cd", "3a", 0, 0, 0], ["Hf", "3b", 0, 0, 0.5], ["B", "18f", 0.0599, 0.1947, 0.2364], ["O", "18f", 0.0092, 0.265, 0.1883], ["O", "18f", 0.031, 0.8666, 0.1533], ["O", "18f", 0.0443, 0.1591, 0.3817]], "relaxed_in": "r²SCAN", "starting_structure": "a calculated one from the Materials Cloud three-dimensional crystals database, as copied in the data set Massive Atomic Diversity"}, "ground_state": {"method": "r²SCAN", "program": "dft", "energy_above_hull_meV_per_atom": 0, "magnetic_order": "none"}, "run_times": {"this_property": ["HSE06 single point (32 atoms, 2×2×2 k-mesh): 14 s on 16 vCPUs (AMD EPYC).", "HSE06 DFPT permittivity and Born charges with their ground state (32 atoms, 2×2×2 k-mesh, further k-points of its own for the field's response): 69 s on 16 vCPUs (AMD EPYC).", "Together these used 22 vCPU-minutes."]}}